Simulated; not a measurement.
{"formula": "Ba2La2CoTe2O12", "space_group": "R-3", "property": "infrared spectrum", "method": {"name": "r²SCAN+U (U = 2.3 eV on Co), from the harmonic vibrations at Γ and the Born charges, with those charges from Berry phases, and with the electronic permittivity in HSE06", "program": "dft", "known_error": "In our tests of r²SCAN on 200 measured infrared and Raman lines of 41 crystals, half of the frequencies were within 1.6% and nine in ten within 7%, soft ones worst, but no intensity was compared with a measurement; none of those tests was on a magnet."}, "notes": ["By symmetry, the optical modes are 9Ag + 9Eg, seen in Raman spectra alone; and 9Au + 9Eu, seen in infrared spectra alone.", "The magnetic order has less symmetry than the atoms, and the modes are averaged over its domains, so any splitting that it causes is left out.", "The lines are at their harmonic, transverse frequencies. Stability away from Γ wasn't calculated. Intensities are areas, averaged over directions and for a mole of the formula as it's written. A relative one has the largest as 100, and is null where symmetry forbids the line. Brackets give the direction of the field that is absorbed. Only the main shares of the kinetic energy are given. A line with no motion named may still stretch bonds.", "The values leave out spin–orbit coupling.", "The remaining notes are on the crystal's structure and ground state.", "In our tests on oxides, the gap in r²SCAN with a U missed measured ones by 0.5 eV on average, and was about as often too wide as too narrow.", "r²SCAN+U can choose the wrong magnetic order, or give one to a crystal that really has none."], "caution": "Some of these results are doubtful; see the notes after them.", "structure": {"cell": {"a": 5.721, "c": 27.725}, "sites": [["Ba", "6c", 0, 0, 0.1367], ["La", "6c", 0, 0, 0.2894], ["Co", "3a", 0, 0, 0], ["Te", "6c", 0, 0, 0.4147], ["O", "18f", -0.0042, 0.4576, 0.8846], ["O", "18f", 0.0289, 0.5768, 0.2958]], "relaxed_in": "r²SCAN+U (U = 2.3 eV on Co)", "starting_structure": "a calculated one from the Open Quantum Materials Database"}, "values": {"infrared_active_lines": 18, "strongest_line_cm-1": 369, "its_intensity_km_per_mol": 4017, "total_intensity_km_per_mol": 13321, "highest_polar_longitudinal_frequency_cm-1": 725, "lines": [{"frequency_cm-1": 87, "symmetry": "Eg", "relative_intensity": null, "raman_active": true, "kinetic_energy": "La 40%, Te 25%, Ba 18%"}, {"frequency_cm-1": 90, "symmetry": "Ag", "relative_intensity": null, "raman_active": true, "kinetic_energy": "Ba 96%"}, {"frequency_cm-1": 92, "symmetry": "Eu (⊥ c)", "relative_intensity": 2, "raman_active": false, "kinetic_energy": "Ba 62%, La 17%"}, {"frequency_cm-1": 98, "symmetry": "Au (∥ c)", "relative_intensity": 13, "raman_active": false, "kinetic_energy": "Ba 67%, O 19%"}, {"frequency_cm-1": 114, "symmetry": "Eg", "relative_intensity": null, "raman_active": true, "kinetic_energy": "Ba 52%, O 43%"}, {"frequency_cm-1": 121, "symmetry": "Ag", "relative_intensity": null, "raman_active": true, "kinetic_energy": "La 94%"}, {"frequency_cm-1": 141, "symmetry": "Au (∥ c)", "relative_intensity": 0, "raman_active": false, "kinetic_energy": "La 52%, Co 36%"}, {"frequency_cm-1": 144, "symmetry": "Eg", "relative_intensity": null, "raman_active": true, "kinetic_energy": "O 50%, Ba 26%, La 24%"}, {"frequency_cm-1": 155, "symmetry": "Eu (⊥ c)", "relative_intensity": 18, "raman_active": false, "kinetic_energy": "La 46%, O 39%"}, {"frequency_cm-1": 165, "symmetry": "Ag", "relative_intensity": null, "raman_active": true, "kinetic_energy": "Te 62%, O 35%"}, {"frequency_cm-1": 174, "symmetry": "Eu (⊥ c)", "relative_intensity": 19, "raman_active": false, "kinetic_energy": "O 60%, Te 15%"}, {"frequency_cm-1": 177, "symmetry": "Eg", "relative_intensity": null, "raman_active": true, "kinetic_energy": "O 33%, La 32%, Te 31%"}, {"frequency_cm-1": 206, "symmetry": "Au (∥ c)", "relative_intensity": 6, "raman_active": false, "kinetic_energy": "Co 46%, O 20%, La 19%"}, {"frequency_cm-1": 207, "symmetry": "Ag", "relative_intensity": null, "raman_active": true, "kinetic_energy": "O 88%"}, {"frequency_cm-1": 226, "symmetry": "Eu (⊥ c)", "relative_intensity": 24, "raman_active": false, "kinetic_energy": "Co 76%, O 20%"}, {"frequency_cm-1": 231, "symmetry": "Au (∥ c)", "relative_intensity": 1, "raman_active": false, "kinetic_energy": "O 85%"}, {"frequency_cm-1": 287, "symmetry": "Eg", "relative_intensity": null, "raman_active": true, "kinetic_energy": "O 96%"}, {"frequency_cm-1": 291, "symmetry": "Eu (⊥ c)", "relative_intensity": 0, "raman_active": false, "kinetic_energy": "O 93%"}, {"frequency_cm-1": 318, "symmetry": "Ag", "relative_intensity": null, "raman_active": true, "kinetic_energy": "O 100%"}, {"frequency_cm-1": 327, "symmetry": "Au (∥ c)", "relative_intensity": 4, "raman_active": false, "kinetic_energy": "O 96%"}, {"frequency_cm-1": 362, "symmetry": "Au (∥ c)", "relative_intensity": 36, "raman_active": false, "kinetic_energy": "O 71%, Te 28%"}, {"frequency_cm-1": 369, "symmetry": "Eu (⊥ c)", "relative_intensity": 100, "raman_active": false, "kinetic_energy": "O 67%, Te 32%"}, {"frequency_cm-1": 375, "symmetry": "Eg", "relative_intensity": null, "raman_active": true, "kinetic_energy": "O 74%, Te 26%"}, {"frequency_cm-1": 402, "symmetry": "Ag", "relative_intensity": null, "raman_active": true, "kinetic_energy": "O 95%"}, {"frequency_cm-1": 413, "symmetry": "Eu (⊥ c)", "relative_intensity": 9, "raman_active": false, "kinetic_energy": "O 98%"}, {"frequency_cm-1": 430, "symmetry": "Eg", "relative_intensity": null, "raman_active": true, "kinetic_energy": "O 97%"}, {"frequency_cm-1": 452, "symmetry": "Au (∥ c)", "relative_intensity": 0, "raman_active": false, "kinetic_energy": "O 99%"}, {"frequency_cm-1": 470, "symmetry": "Ag", "relative_intensity": null, "raman_active": true, "kinetic_energy": "O 91%"}, {"frequency_cm-1": 526, "symmetry": "Eg", "relative_intensity": null, "raman_active": true, "kinetic_energy": "O 99%", "motion": "stretches Te–O"}, {"frequency_cm-1": 588, "symmetry": "Eu (⊥ c)", "relative_intensity": 6, "raman_active": false, "kinetic_energy": "O 99%", "motion": "stretches Te–O"}, {"frequency_cm-1": 611, "symmetry": "Au (∥ c)", "relative_intensity": 31, "raman_active": false, "kinetic_energy": "O 91%", "motion": "stretches Te–O"}, {"frequency_cm-1": 646, "symmetry": "Eg", "relative_intensity": null, "raman_active": true, "kinetic_energy": "O 91%", "motion": "stretches Te–O"}, {"frequency_cm-1": 655, "symmetry": "Eu (⊥ c)", "relative_intensity": 58, "raman_active": false, "kinetic_energy": "O 91%", "motion": "stretches Te–O"}, {"frequency_cm-1": 701, "symmetry": "Ag", "relative_intensity": null, "raman_active": true, "kinetic_energy": "O 92%", "motion": "stretches Te–O"}, {"frequency_cm-1": 708, "symmetry": "Au (∥ c)", "relative_intensity": 3, "raman_active": false, "kinetic_energy": "O 98%", "motion": "stretches Te–O"}, {"frequency_cm-1": 715, "symmetry": "Ag", "relative_intensity": null, "raman_active": true, "kinetic_energy": "O 95%", "motion": "stretches Te–O"}]}, "ground_state": {"method": "r²SCAN+U", "program": "dft", "energy_above_hull_meV_per_atom": 0, "magnetic_order": "antiferromagnetic"}, "notes_on_the_results": {"notes": ["The field's k-mesh was a little too coarse. So HSE06's response is corrected by half of the change that PBEsol+U shows from that mesh to a converged one, since HSE06's electronic permittivity changed by about that share in our tests. Uncorrected, the mean electronic permittivity is 3.91. In our tests HSE06's electronic permittivity was 5% below the measured one in MnO, and 7 to 25% below PBEsol+U's in four oxides.", "The Born charges, as means over directions and each element's atoms, are 2.98 for Ba, 4.05 for La, 2.39 for Co, 4.89 for Te and −2.19 for O."]}, "run_times": {"this_property": ["r²SCAN+U finite-difference Γ-point phonons with their ground state (38 atoms, 16 k-points, spin-polarised): 3.0 h on 16 vCPUs (AMD EPYC).", "r²SCAN+U single point with Berry-phase polarisation, 58 runs (38 atoms, 36 k-points, spin-polarised): 3.5 to 7.4 min each on 16 vCPUs, summing to 5.1 h.", "HSE06 single point (38 atoms, 6 k-points, spin-polarised): 8.0 min on 16 vCPUs (AMD EPYC).", "HSE06 DFPT permittivity and Born charges with their ground state (38 atoms, 6 k-points, spin-polarised): 32 min on 32 vCPUs (AMD EPYC).", "PBEsol+U single point, 3 runs (38 atoms, spin-polarised): from 13 s (16 k-points) to 44 s (84 k-points) on 16 vCPUs (AMD EPYC), summing to 72 s.", "PBEsol+U search for the lowest filling of the orbitals (38 atoms, 6 k-points, spin-polarised, light settings): 2.6 min on 4 vCPUs (Intel Xeon).", "PBEsol+U single point with band energies, 3 runs (38 atoms, 84 k-points, spin-polarised): from 53 s (bands at 15 k-points) to 93 s (bands at 85 k-points) on 16 vCPUs (AMD EPYC), summing to 3.5 min.", "PBEsol+U DFPT permittivity and Born charges with their ground state (38 atoms, 6 k-points, spin-polarised): 3.5 min on 16 vCPUs (AMD EPYC).", "PBEsol+U DFPT permittivity and Born charges with their ground state (38 atoms, 36 k-points, 96-point k-mesh for the field's response in a reduced basis, spin-polarised): 13 min on 32 vCPUs (AMD EPYC).", "Together these used 158 vCPU-hours."]}}